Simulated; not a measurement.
{"formula": "La2Y3Ga4", "space_group": "P2_1/c", "property": "Bader charges", "method": {"name": "r²SCAN, with Bader's analysis of the density", "program": "our DFT code", "known_error": "In our tests on over 100 crystals, our DFT code's and VASP's mean charges of an element differed by 0.01 e in the median, and by about 0.3 e at most, in perchlorates, where our DFT code's match a calculation with all the electrons."}, "notes": ["A Bader charge is not an oxidation state: in a salt it's usually smaller, and in an alloy it also counts how the atoms share the space.", "Our own script averages the atoms' charges, and gives any maximum of the density on a bond between two like atoms of a non-metal or metalloid to those atoms.", "Electrons between the atoms, as in an electride, count as an atom's unless the density has a maximum there."], "structure": {"cell": {"a": 8.078, "b": 8.063, "c": 7.732, "beta": 106.88}, "sites": [["La", "4e", 0.3053, 0.1793, 0.4209], ["Y", "2a", 0, 0, 0], ["Y", "4e", 0.2563, 0.6763, 0.2499], ["Ga", "4e", 0.0021, 0.1153, 0.6212], ["Ga", "4e", 0.4207, 0.5314, 0.6268]], "relaxed_in": "r²SCAN", "starting_structure": "a calculated one from the Alexandria database"}, "values": {"mean_charges_e": {"La": 1.33, "Y": 1.51, "Ga": -1.79}, "mean_basin_volumes_Å3": {"La": 26.3, "Y": 18.4, "Ga": 33.3}}, "ground_state": {"method": "r²SCAN", "program": "our DFT code", "energy_above_hull_meV_per_atom": 0, "magnetic_order": "none"}, "run_times": {"this_property": ["Our DFT code, r²SCAN single point with Bader charges (18 atoms, 180 k-points): 36 s on 16 vCPUs (AMD EPYC)."]}}